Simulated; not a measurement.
{"formula": "Bi2Se2S", "space_group": "R-3m", "property": "band gap", "method": {"name": "HSE06, without phonons or spin–orbit coupling, but for the values that name the coupling", "program": "dft", "known_error": "In our tests on 56 compounds of Tl, Pb or Bi, HSE06 without spin–orbit coupling missed the measured gap by 0.5 eV on average, and was usually too wide."}, "notes": ["The change that spin–orbit coupling makes to the gap is from HSE06 made self-consistent with it.", "The gap with the coupling is the one to compare with measurement.", "In our tests on 16 gaps under 4 eV, HSE06 with the coupling was 0.2 eV narrower than measured on average, and it can be 1 eV narrower in an ionic crystal."], "caution": "Some of these results are doubtful; see the notes after them.", "structure": {"cell": {"a": 4.096, "c": 28.965}, "sites": [["Bi", "6c", 0, 0, 0.3962], ["Se", "6c", 0, 0, 0.216], ["S", "3a", 0, 0, 0]], "relaxed_in": "r²SCAN+rVV10", "starting_structure": "a calculated one from the Alexandria database"}, "values": {"band_gap_eV": 0.81, "gap_type": "direct", "valence_top_at": "Γ", "conduction_bottom_at": "Γ", "least_direct_gap_eV": 0.81, "band_gap_with_spin_orbit_eV": 0.13, "least_direct_gap_with_spin_orbit_eV": 0.13}, "ground_state": {"method": "r²SCAN+rVV10", "program": "dft", "energy_above_hull_meV_per_atom": 0, "band_gap_eV": 0.59, "band_gap_with_spin_orbit_eV": 0.0, "magnetic_order": "none"}, "notes_on_the_results": {"notes": ["In so narrow a gap the coupling may have inverted the bands, which this calculation doesn't check.", "The remaining notes are on the crystal's structure and ground state.", "Learned potentials relaxed some other structures of this formula and put them higher, and DFT didn't calculate them, so one may still be lower."]}, "run_times": {"this_property": ["HSE06 single point with band energies (5 atoms, 121 k-points, bands at 4 k-points): 48 s on 16 vCPUs (AMD EPYC).", "HSE06+SOC single point (5 atoms, 121 k-points): 86 s on 16 vCPUs (AMD EPYC).", "HSE06+SOC single point with band energies, 2 runs (5 atoms, 121 k-points, bands at 3 k-points): 2.5 to 6.3 min each on 16 vCPUs.", "Together these used 2.9 vCPU-hours."]}}